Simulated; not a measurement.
{"formula": "LaRhPdAl2", "space_group": "P4/nmm", "property": "relaxed structure and formation energy", "method": {"name": "r²SCAN", "program": "dft", "known_error": "On alloys and other crystals with few anions or none in our tests, it missed measured formation enthalpies by 0.05 eV per atom and volumes by 1.5% on average. Its competing phases and elements may have used any of our builds. Put on one zero, their energies agreed within 0.13 meV per atom in nine of ten, but about one magnetic run in fifty ended in another state."}, "notes": ["A learned potential took the relaxation's first steps, and DFT finished it. No distortion of lower symmetry was looked for, except any that an order of spins or orbitals brings, so the crystal may be unstable against one.", "The hull is built from a list of measured and predicted phases of these elements, in the same method. Most of those were relaxed by a learned potential and then loosely by DFT, which in a few left the potential's cell as it was.", "In our tests the cohesive energies of 22 transition metals missed by 0.4 eV per atom on average, and a compound carries its elements' errors in proportion.", "The states at the Fermi level are averaged over about 0.1 eV.", "A label such as Al1 counts that element's sites, in the structure's order.", "Our list of phases has no other structure of this formula, so none was compared."], "values": {"formation_energy_eV_per_atom": -0.934, "energy_above_hull_meV_per_atom": 35, "cohesive_energy_eV_per_atom": 5.07, "band_gap_eV": 0.0, "states_at_fermi_level_per_eV_per_atom": 0.5, "unenhanced_sommerfeld_coefficient_mJ_per_K2_per_mol_of_atoms": 1.17, "density_g_per_cm3": 6.94, "volume_Å3_per_atom": 19.25, "magnetic_order": "none", "dimensions_of_bonding": 3, "is_polar": false, "nearest_neighbours_Å": {"Rh–Al": 2.47, "Pd–Al": 2.55, "La–Rh": 3.25}, "neighbours": {"La": "4 Rh at 3.25 Å, 8 Al (4 at 3.33 and 4 at 3.43 Å) and 4 Pd at 3.35 Å", "Pd": "5 Al (4 at 2.55 and 1 at 2.57 Å) and 4 La at 3.35 Å", "Rh": "4 Al at 2.47 Å, 4 Rh at 3.08 Å and 4 La at 3.25 Å", "Al1": "4 Pd at 2.55 Å, 4 Al at 3.08 Å and 4 La at 3.43 Å", "Al2": "4 Rh at 2.47 Å, 1 Pd at 2.57 Å and 4 La at 3.33 Å"}, "lowest_mixture_of_other_formulas": [{"formula": "LaPdAl", "space_group": "Pnma", "share_of_atoms": 0.6, "formation_energy_eV_per_atom": -0.838, "structure_is_by_analogy": true}, {"formula": "RhAl", "space_group": "Pm-3m", "share_of_atoms": 0.4, "formation_energy_eV_per_atom": -1.167, "structure_is_from": "the Materials Project"}], "energy_above_that_mixture_meV_per_atom": 35}, "structure": {"origin_choice": 2, "cell": {"a": 4.361, "c": 10.124}, "sites": [["La", "2c", 0.25, 0.25, 0.2385], ["Pd", "2c", 0.25, 0.25, 0.6315], ["Rh", "2a", 0.75, 0.25, 0], ["Al", "2b", 0.75, 0.25, 0.5], ["Al", "2c", 0.25, 0.25, 0.8849]], "relaxed_in": "r²SCAN", "before_relaxation": {"source": "a guess, made by putting other elements into a known structure and scaling its cell", "space_group": "P4/nmm", "origin_choice": 2, "cell": {"a": 4.404, "c": 10.029}, "sites": [["La", "2c", 0.25, 0.25, 0.2456], ["Pd", "2c", 0.25, 0.25, 0.6229], ["Rh", "2a", 0.75, 0.25, 0], ["Al", "2b", 0.75, 0.25, 0.5], ["Al", "2c", 0.25, 0.25, 0.8691]]}}, "notes_on_the_results": {"notes": ["The formation energy is relative to double hcp La, fcc Rh, fcc Pd (ferromagnetic in r²SCAN, unlike the real metal; the moments lower that metal by about 10 meV per Pd atom) and fcc Al.", "No lower state came from starting with parallel or opposed spins."]}, "run_times": {"relaxation_and_ground_state": ["The learned potential PET-MAD, first guess at the structure, which DFT may not use (10 atoms): 11 s on 4 vCPUs (AMD EPYC).", "r²SCAN single point, 8 runs (10 atoms): from 7 s (192 k-points, light settings) to 15 s (192 k-points, spin-polarised, light settings) on 4 vCPUs (AMD EPYC), summing to 86 s.", "r²SCAN single point, 4 runs (20 atoms, spin-polarised, light settings): from 11 s (98 k-points) to 22 s (96 k-points) on 16 vCPUs, summing to 59 s.", "r²SCAN relaxation (10 atoms, 196 k-points, 6 steps): 17 s on 4 vCPUs (AMD EPYC).", "r²SCAN single point with band energies (10 atoms, 256 k-points, bands at 126 k-points): 9 s on 16 vCPUs (AMD EPYC).", "Together these used 26 vCPU-minutes."]}}